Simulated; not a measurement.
{"formula": "SmTaO4", "space_group": "P2/c", "property": "large polarons", "method": {"name": "r²SCAN, by Fröhlich's model and Feynman's solution of it, from the band masses, the Born charges and the vibrations at Γ", "program": "our DFT code", "known_error": "In our tests on six simple semiconductors and halides, the electrons' coupling lay within 20% of the value that follows from measurements in five (listed by Devreese, arXiv:cond-mat/0004497) and was half of it in CuCl (whose measured phonon we took from memory), and holes, edges of d or f bands and compounds of Pb, Bi or Po weren't tested; none of those tests used our PAW files with 4f in the core."}, "notes": ["Spin–orbit coupling is left out. Where an edge is made of the levels of Ta, other than s levels, it can change that carrier's mass severalfold, and the other values change with the mass.", "With 4f held in the core, the band edges are those of the other electrons, and the real crystal may have a 4f level between them.", "Masses are in electron masses, at the polar phonons' energy from each band edge, and α is the Fröhlich coupling. The model leaves out short-range forces, which can trap a carrier whatever its α.", "Here k is in the reciprocal vectors of the cell that is given.", "The remaining notes are on the crystal's structure and ground state.", "Sm is calculated as trivalent, with its 4f electrons held in the core, so their moment and levels are left out. Its PAW file is pslibrary's, regenerated with an added f projector that was set by agreement with VASP.", "Sm's empty 4f level may really lie below the conduction band, and narrow the gap.", "The gap in r²SCAN is usually too narrow, unless a real 4f level lies inside it.", "The ground state's values with spin–orbit coupling are our DFT code's without it, plus the changes that VASP finds in r²SCAN, since our DFT code can't add it with our PAW files that hold 4f electrons in the core."], "caution": "Some of these results are doubtful; see the notes after them.", "structure": {"cell": {"a": 5.195, "b": 5.54, "c": 5.388, "beta": 96.7}, "sites": [["Sm", "2e", 0, 0.2355, 0.25], ["Ta", "2f", 0.5, 0.6905, 0.25], ["O", "4g", 0.255, 0.089, 0.6063], ["O", "4g", 0.2721, 0.4383, 0.99]], "relaxed_in": "r²SCAN", "starting_structure": "a calculated one from the Materials Project"}, "values": {"electron_frohlich_coupling": 2.94, "electron_polaron_binding_meV": 216, "electron_polaron_mass_m_e": 3.0, "hole_frohlich_coupling": 3.4, "hole_polaron_binding_meV": 251, "hole_polaron_mass_m_e": 4.5, "mean_longitudinal_polar_phonon_meV": 70}, "ground_state": {"method": "r²SCAN", "program": "our DFT code", "energy_above_hull_meV_per_atom": 0, "magnetic_order_without_4f_moments": "none"}, "notes_on_the_results": {"notes": ["ε∞ is 4.33 and ε₀ is 15.1, and 1/ε∞ − 1/ε₀, as a mean over directions, is 0.163. The longitudinal polar modes that screen most lie between 34 and 102 meV.", "Electrons, at a point near k = (0.36, 0.5, 0.37): the conductivity mass is 1.6, and α uses ⟨√m⟩² = 1.6. Summed over the polar modes, α is 2.94, and with a mean phonon of 71 meV the length √(ħ/2mω) is 5.8 Å. That is only a few atomic spacings, so the model's values are rough, and the carrier may well trap itself and hop. The polaron is bound by 216 meV, and its mass is 3.0.", "Holes, at Γ: the conductivity mass is 2.0, and α uses ⟨√m⟩² = 2.1. Summed over the polar modes, α is 3.40, and with a mean phonon of 71 meV the length √(ħ/2mω) is 5.0 Å. The polaron is bound by 251 meV, and its mass is 4.5. By direction and band, the masses run from about 1.1 to 3.6 or more, so one mass stands for them only roughly. So heavy a carrier, with so short a length, may really be a small polaron, which this model doesn't describe."]}, "run_times": {"this_property": ["Our DFT code, r²SCAN DFPT Γ-point phonons, permittivity and Born charges with their ground state (12 atoms, 60 k-points, 96-point k-mesh for the field's response in a reduced basis, 192-point k-mesh for the sum of the electric susceptibility): 3.6 min on 16 vCPUs (AMD EPYC).", "Our DFT code, r²SCAN single point with band energies (12 atoms, 60 k-points, bands at 197 k-points): 8 s on 16 vCPUs (AMD EPYC).", "Our DFT code, r²SCAN single point with band energies, 3 runs (12 atoms, 60 k-points): from 8 s (bands at 1 k-point) to 16 s (bands at 105 k-points) on 4 vCPUs (AMD EPYC), summing to 33 s.", "Together these used 62 vCPU-minutes."]}}